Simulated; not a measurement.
{"material": "amorphous SiO₂/largely crystalline HfO₂ with an oxide layer of 75% Ce and 25% Ac", "family": "dipole layers between amorphous silica and largely crystalline hafnia", "design": {"dopant": "Ac", "codopant": "Ce", "share": 75}, "added_cations_1e14_per_cm2": {"Ac": 1.81, "Ce": 5.44}, "method": "Learned potentials made this structure. NEP89 quenched the two films, and PET-MAD relaxed them, and then, with every mass set to 25 u, melted the middle of the stack at 5000 K, held it at 3200 K for 4.5 ps, cooled it to 1400 K in 9 ps and then to 100 K, and relaxed it. r²SCAN at 500 eV (PAW, Γ point, dipole correction) then relaxed it for up to 12 steps, towards 0.12 eV/Å. Atoms tagged 0 stayed where the potentials put them, and those tagged 2 moved as one body. The undoped stacks' and crystalline oxides' values were calculated beforehand in the DFT code, with the same PAW files. A threshold shift is the vacuum step of a blank, which is the same stack with a layer of HfO₂, less this stack's.", "check_against_measurements": "This method missed its check: for six elements, differences between mean shifts were 0.32 V off, where 0.25 was allowed and predicting no change gives 0.44. That supports a large change's direction, and not its size. The other quantities are unchecked. No measured shift was compared for Ac. No measured shift was compared for Ce.", "limits": "There is no silicon channel, gate metal or fixed charge, and the layer was put at the interface by hand. The potentials have no explicit long-range electrostatics. PET-MAD's energies favour large dipoles more than r²SCAN's do, so it probably exaggerates differences between layers. The slab's free faces can set its gap. The melt's height is fixed by an assumed volume for each oxide, which the added thickness mostly repeats.", "note": "This is one small glass. Its step scatters from glass to glass by 0.6 to 1.2 V, depending on the layer, so only the mean of many is a prediction. A state's shares are as the DFT code divides it among the atoms, and another division would give other shares.", "zero_of_the_shifts": "The blank only adds HfO₂ to HfO₂, which should shift nothing, yet its vacuum step lies 0.26 ± 0.05 V from that of the stack with no layer, for an unknown cause. So the zero of these shifts is unsure by about that much, and those from the blank were mostly more negative than the measured ones.", "threshold_shift_of_all_cells_V": {"mean": -0.595, "standard_error": 0.069, "cells": 121, "mean_from_the_stack_with_no_layer": -0.328}, "r2SCAN": {"vacuum_step_hafnia_less_silica_eV": -0.685, "slab_gap_eV": 0.89, "highest_filled_state_shares": {"Si": 0.0, "O": 0.96, "Hf": 0.04, "Ce": 0.0, "Ac": 0.0}, "lowest_empty_state_shares": {"Si": 0.0, "O": 0.04, "Hf": 0.0, "Ce": 0.96, "Ac": 0.0}, "threshold_shift_V": -1.009, "largest_force_left_eV_per_angstrom": 0.116, "dopants": {"Ac": {"effective_coordination_number": 6.46, "oxygen_bond_angstrom": 2.595, "share_of_its_oxygens_on_Si": 0.43, "share_of_its_oxygens_on_Hf": 0.64}, "Ce": {"effective_coordination_number": 5.29, "oxygen_bond_angstrom": 2.253, "share_of_its_oxygens_on_Si": 0.65, "share_of_its_oxygens_on_Hf": 0.35}}, "Si_O_Si_bridges": 32, "oxygens_on_one_Si": 32, "O_O_bonds": 0}, "structure_from_the_learned_potentials": {"cell_angstrom": [10.5, 10.5, 30.0], "elements": "Si O O O O O Si O O O O O Si Si O Si O O O Si O O O Si O Si Si Si O O Si Si O Si Si Si O O O Si Si O Si O O Si O O O O O Si O Si O O O O Si O Si O Si O O O O O O O O O O O O O O O Hf Hf O O O O O Hf Hf Hf Hf O O O O O O O Hf O Hf Hf O Hf O Hf Hf O O O O O Hf O O O O O O Hf O O O Hf O O Hf Hf O Hf O O Hf O Hf Hf O Hf O O O O O O Hf Hf Ce O Ac Ce O O O Ce O O O O O O O Ce Ce Ce Ac O O O O", "tags": "11011111001111111000010010000111011000100000100000101010101000101110011111122212122121211121221121222221222111211212211212111112221221221112221111111111111111111111111", "positions_angstrom": [[10.397, 3.593, 11.029], [0.112, 6.876, 11.83], [5.498, 1.942, 8.0], [4.218, 5.541, 15.996], [9.003, 3.95, 11.774], [2.287, 5.92, 10.742], [3.538, 6.314, 9.754], [2.894, 3.807, 18.102], [8.62, 5.064, 6.901], [3.021, 6.167, 8.207], [5.823, 7.749, 11.853], [9.738, 0.529, 18.466], [5.048, 8.659, 10.766], [4.692, 9.61, 14.81], [7.325, 10.114, 18.319], [5.664, 5.562, 15.158], [3.026, 3.077, 15.13], [2.45, 4.68, 5.998], [6.457, 4.384, 8.23], [3.416, 8.642, 6.462], [3.221, 0.674, 7.64], [7.998, 5.808, 9.554], [1.993, 8.897, 7.258], [6.089, 3.212, 7.178], [4.862, 2.454, 18.339], [8.752, 9.887, 7.523], [2.376, 6.126, 6.692], [6.188, 8.374, 8.013], [5.011, 3.895, 6.175], [6.319, 6.999, 14.97], [0.058, 1.928, 18.266], [3.266, 0.684, 11.443], [9.232, 0.253, 6.223], [0.7, 6.306, 10.45], [6.356, 2.689, 19.0], [0.744, 7.982, 7.784], [3.233, 3.182, 7.993], [9.786, 8.64, 7.695], [0.796, 7.487, 9.336], [7.53, 5.58, 8.017], [8.826, 3.444, 6.802], [0.48, 1.343, 7.841], [0.002, 1.269, 6.281], [3.533, 9.895, 5.431], [4.662, 5.376, 10.423], [3.462, 3.5, 6.394], [7.404, 2.807, 6.331], [4.726, 8.61, 7.395], [8.807, 0.345, 8.842], [3.287, 2.171, 5.487], [9.654, 3.313, 18.402], [3.953, 1.818, 8.542], [1.083, 3.683, 12.158], [2.821, 0.724, 6.034], [8.915, 3.313, 15.659], [9.991, 2.781, 5.874], [3.495, 1.985, 12.459], [9.069, 2.975, 8.344], [10.063, 6.696, 17.258], [6.768, 6.92, 7.595], [9.789, 1.638, 8.901], [0.836, 6.633, 6.854], [8.854, 1.927, 14.773], [7.237, 9.408, 7.349], [3.502, 1.486, 10.032], [10.361, 2.104, 10.335], [0.15, 4.846, 9.978], [3.229, 7.18, 5.781], [1.272, 0.677, 5.52], [3.785, 8.297, 14.501], [8.822, 8.906, 13.229], [6.137, 8.811, 9.565], [7.868, 6.142, 12.9], [8.913, 5.233, 20.961], [9.019, 1.762, 20.863], [10.195, 5.23, 24.519], [2.138, 5.236, 24.559], [7.706, 3.488, 22.751], [4.297, 3.529, 16.56], [0.99, 10.481, 24.139], [2.282, 8.726, 16.995], [10.232, 3.48, 22.562], [2.139, 8.73, 24.559], [0.604, 7.327, 14.492], [4.939, 5.242, 24.5], [8.334, 10.415, 19.983], [3.57, 8.735, 23.024], [10.01, 3.556, 20.524], [7.056, 7.992, 13.397], [3.875, 8.792, 20.835], [4.941, 1.742, 24.502], [9.154, 5.828, 16.202], [10.232, 6.982, 22.563], [4.98, 6.987, 22.542], [1.017, 2.31, 19.571], [6.765, 4.263, 19.145], [8.823, 5.238, 23.047], [0.884, 5.05, 20.297], [8.822, 1.738, 23.046], [0.99, 6.983, 24.141], [7.708, 6.99, 22.751], [6.231, 10.49, 24.134], [4.939, 8.74, 24.498], [0.634, 9.939, 17.028], [0.991, 3.482, 24.141], [2.452, 10.482, 22.741], [4.98, 3.485, 22.546], [1.108, 6.109, 17.24], [2.429, 5.536, 13.727], [0.935, 10.06, 15.003], [6.232, 3.489, 24.134], [5.56, 2.069, 15.727], [4.204, 10.434, 18.776], [7.379, 5.24, 24.563], [6.655, 9.134, 20.568], [2.454, 3.485, 22.744], [10.195, 8.738, 24.518], [6.764, 0.54, 16.724], [1.447, 7.48, 19.667], [2.141, 1.732, 24.558], [1.734, 10.418, 18.78], [6.232, 6.99, 24.131], [3.744, 5.35, 20.75], [6.406, 4.627, 16.304], [2.933, 8.758, 18.987], [8.176, 4.282, 17.262], [9.27, 6.261, 18.637], [3.571, 1.735, 23.027], [7.382, 1.741, 24.569], [7.704, 10.492, 22.752], [2.95, 1.649, 19.058], [7.379, 8.741, 24.564], [3.57, 5.237, 23.026], [5.193, 10.432, 20.516], [2.451, 6.985, 22.739], [8.822, 8.741, 23.045], [9.221, 8.682, 20.714], [3.642, 1.55, 20.833], [5.337, 9.712, 16.281], [4.979, 10.488, 22.545], [10.199, 1.732, 24.515], [10.23, 10.478, 22.56], [10.167, 6.889, 20.411], [2.517, 5.519, 19.204], [0.348, 8.871, 13.094], [7.695, 2.144, 13.662], [9.978, 5.174, 13.79], [6.958, 4.972, 11.277], [6.516, 1.517, 20.133], [4.487, 10.072, 11.38], [3.912, 6.964, 18.6], [2.507, 7.026, 15.609], [8.46, 0.634, 15.677], [5.874, 3.191, 11.715], [10.007, 8.308, 17.153], [5.356, 4.664, 13.828], [10.268, 1.887, 13.999], [3.77, 0.412, 14.495], [1.904, 0.03, 12.037], [1.862, 1.461, 14.267], [3.324, 4.434, 12.406], [5.641, 2.004, 13.512], [5.762, 6.628, 20.285], [7.327, 2.325, 17.724], [3.805, 7.886, 10.069], [6.01, 9.766, 13.825], [0.929, 1.623, 16.931]]}, "structure_after_r2SCAN": {"cell_angstrom": [10.5, 10.5, 30.0], "elements": "Si O O O O O Si O O O O O Si Si O Si O O O Si O O O Si O Si Si Si O O Si Si O Si Si Si O O O Si Si O Si O O Si O O O O O Si O Si O O O O Si O Si O Si O O O O O O O O O O O O O O O Hf Hf O O O O O Hf Hf Hf Hf O O O O O O O Hf O Hf Hf O Hf O Hf Hf O O O O O Hf O O O O O O Hf O O O Hf O O Hf Hf O Hf O O Hf O Hf Hf O Hf O O O O O O Hf Hf Ce O Ac Ce O O O Ce O O O O O O O Ce Ce Ce Ac O O O O", "tags": "11011111001111111000010010000111011000100000100000101010101000101110011111122212122121211121221121222221222111211212211212111112221221221112221111111111111111111111111", "positions_angstrom": [[10.495, 3.577, 10.981], [0.178, 6.837, 11.765], [5.498, 1.942, 8.0], [4.498, 5.564, 15.889], [9.102, 3.945, 11.736], [2.367, 5.888, 10.741], [3.602, 6.28, 9.744], [3.287, 3.832, 17.851], [8.62, 5.064, 6.901], [3.021, 6.167, 8.207], [5.978, 7.759, 11.847], [10.125, 0.548, 18.236], [5.147, 8.621, 10.776], [4.876, 9.468, 14.863], [7.809, 9.979, 18.098], [5.88, 5.738, 14.995], [3.631, 3.062, 14.756], [2.45, 4.68, 5.998], [6.457, 4.384, 8.23], [3.416, 8.642, 6.462], [3.221, 0.674, 7.64], [8.004, 5.803, 9.558], [1.993, 8.897, 7.258], [6.089, 3.212, 7.178], [5.218, 2.433, 18.147], [8.752, 9.887, 7.523], [2.376, 6.126, 6.692], [6.188, 8.374, 8.013], [5.011, 3.895, 6.175], [6.716, 7.105, 15.067], [0.413, 1.96, 18.002], [3.332, 0.59, 11.392], [9.232, 0.253, 6.223], [0.787, 6.261, 10.4], [6.734, 2.578, 18.743], [0.744, 7.982, 7.784], [3.233, 3.182, 7.993], [9.786, 8.64, 7.695], [0.843, 7.481, 9.328], [7.53, 5.58, 8.017], [8.826, 3.444, 6.802], [0.48, 1.343, 7.841], [0.002, 1.269, 6.281], [3.533, 9.895, 5.431], [4.752, 5.346, 10.378], [3.462, 3.5, 6.394], [7.404, 2.807, 6.331], [4.726, 8.61, 7.395], [8.807, 0.345, 8.842], [3.287, 2.171, 5.487], [9.972, 3.311, 18.107], [3.953, 1.818, 8.542], [1.231, 3.672, 12.044], [2.821, 0.724, 6.034], [9.058, 3.168, 15.271], [9.991, 2.781, 5.874], [3.535, 1.819, 12.455], [9.069, 2.975, 8.344], [10.285, 6.684, 17.132], [6.768, 6.92, 7.595], [9.789, 1.638, 8.901], [0.836, 6.633, 6.854], [9.043, 1.741, 14.43], [7.237, 9.408, 7.349], [3.56, 1.45, 10.028], [10.4, 2.081, 10.319], [0.231, 4.815, 9.897], [3.229, 7.18, 5.781], [1.272, 0.677, 5.52], [4.101, 8.127, 14.402], [8.942, 8.974, 13.055], [6.189, 8.819, 9.557], [8.053, 6.176, 12.855], [9.31, 5.202, 20.771], [9.421, 1.749, 20.649], [10.611, 5.21, 24.329], [2.554, 5.216, 24.368], [8.122, 3.468, 22.56], [4.704, 3.518, 16.356], [1.406, 10.46, 23.948], [2.544, 8.671, 16.805], [10.649, 3.459, 22.371], [2.556, 8.709, 24.368], [0.79, 7.362, 14.334], [5.356, 5.222, 24.31], [8.739, 10.385, 19.807], [3.987, 8.714, 22.833], [10.387, 3.551, 20.324], [7.261, 7.99, 13.347], [4.292, 8.757, 20.611], [5.358, 1.721, 24.311], [9.38, 5.718, 16.147], [10.648, 6.962, 22.372], [5.397, 6.966, 22.351], [1.39, 2.349, 19.276], [7.181, 4.154, 18.754], [9.239, 5.217, 22.856], [1.262, 5.048, 20.07], [9.239, 1.718, 22.855], [1.407, 6.962, 23.95], [8.124, 6.969, 22.56], [6.647, 10.47, 23.943], [5.356, 8.719, 24.307], [0.905, 9.888, 16.855], [1.408, 3.461, 23.95], [2.868, 10.462, 22.55], [5.396, 3.465, 22.355], [1.322, 6.073, 17.064], [2.447, 5.371, 13.769], [1.184, 10.036, 14.832], [6.649, 3.468, 23.943], [5.903, 1.887, 15.567], [4.582, 10.449, 18.601], [7.796, 5.219, 24.373], [7.053, 9.153, 20.376], [2.871, 3.465, 22.553], [10.612, 8.718, 24.327], [7.116, 0.315, 16.528], [1.859, 7.495, 19.478], [2.558, 1.711, 24.368], [2.111, 10.439, 18.519], [6.649, 6.969, 23.94], [4.141, 5.336, 20.544], [6.636, 4.515, 15.862], [3.316, 8.759, 18.756], [8.402, 4.084, 16.936], [9.581, 6.483, 18.571], [3.988, 1.714, 22.836], [7.799, 1.721, 24.378], [8.121, 10.471, 22.561], [3.338, 1.643, 18.874], [7.796, 8.721, 24.374], [3.987, 5.217, 22.835], [5.556, 10.418, 20.346], [2.868, 6.964, 22.548], [9.239, 8.72, 22.854], [9.642, 8.7, 20.552], [4.018, 1.541, 20.644], [5.548, 9.529, 16.314], [5.395, 10.468, 22.354], [10.616, 1.711, 24.324], [10.647, 10.458, 22.369], [10.602, 6.893, 20.256], [2.932, 5.52, 19.034], [0.48, 8.866, 12.934], [7.842, 1.771, 13.343], [10.222, 5.148, 13.7], [7.038, 5.008, 11.352], [6.919, 1.454, 19.901], [4.62, 10.049, 11.396], [4.262, 6.974, 18.365], [2.679, 6.926, 15.472], [8.784, 0.483, 15.435], [5.728, 3.29, 11.977], [10.275, 8.278, 16.826], [5.452, 5.325, 13.481], [10.496, 1.737, 13.718], [3.919, 0.253, 14.551], [1.988, -0.145, 11.875], [2.067, 1.44, 14.283], [3.55, 4.364, 12.417], [5.746, 1.634, 13.435], [6.17, 6.735, 20.074], [7.655, 2.126, 17.459], [3.889, 7.845, 10.109], [6.208, 9.759, 13.89], [1.246, 1.646, 16.625]]}, "run_times": ["melt and quench of 2 cells with the learned potential PET-MAD, 64 runs (167 atoms): 2,176 to 5,663 s each on 4 vCPUs (AMD EPYC, Intel Xeon).", "r²SCAN relaxation, 126 runs (167 atoms): 623 to 8,731 s each on 16 vCPUs (AMD EPYC, Intel Xeon).", "HSE06 single point, 4 runs (167 atoms): 1,169 to 1,828 s each on 16 vCPUs (AMD EPYC, Intel Xeon).", "r²SCAN relaxation, with no result as it passed its time limit: 21,604 s on 16 vCPUs (Intel Xeon)."]}